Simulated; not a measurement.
{"material": "amorphous SiO₂/largely crystalline HfO₂ with an oxide layer of 75% Li and 25% Y", "family": "dipole layers between amorphous silica and largely crystalline hafnia", "design": {"dopant": "Y", "codopant": "Li", "share": 75}, "added_cations_1e14_per_cm2": {"Li": 5.44, "Y": 1.81}, "method": "Learned potentials made this structure. NEP89 quenched the two films, and PET-MAD relaxed them, and then, with every mass set to 25 u, melted the middle of the stack at 5000 K, held it at 3200 K for 4.5 ps, cooled it to 1400 K in 9 ps and then to 100 K, and relaxed it. r²SCAN at 500 eV (PAW, Γ point, dipole correction) then relaxed it for up to 12 steps, towards 0.12 eV/Å. Atoms tagged 0 stayed where the potentials put them, and those tagged 2 moved as one body. The undoped stacks' and crystalline oxides' values were calculated beforehand in the DFT code, with the same PAW files. A threshold shift is the vacuum step of a blank, which is the same stack with a layer of HfO₂, less this stack's.", "check_against_measurements": "This method missed its check: for six elements, differences between mean shifts were 0.32 V off, where 0.25 was allowed and predicting no change gives 0.44. That supports a large change's direction, and not its size. The other quantities are unchecked. No measured shift was compared for Li. Measured with Y alone, in other stacks: −0.14 V for 0.1 nm of its oxide, and −0.22 V for 0.7 nm (Zheng et al., IEEE Transactions on Electron Devices, 2022).", "limits": "There is no silicon channel, gate metal or fixed charge, and the layer was put at the interface by hand. The potentials have no explicit long-range electrostatics. PET-MAD's energies favour large dipoles more than r²SCAN's do, so it probably exaggerates differences between layers. The slab's free faces can set its gap. The melt's height is fixed by an assumed volume for each oxide, which the added thickness mostly repeats.", "note": "This is one small glass. Its step scatters from glass to glass by 0.6 to 1.2 V, depending on the layer, so only the mean of many is a prediction. A state's shares are as the DFT code divides it among the atoms, and another division would give other shares.", "zero_of_the_shifts": "The blank only adds HfO₂ to HfO₂, which should shift nothing, yet its vacuum step lies 0.26 ± 0.05 V from that of the stack with no layer, for an unknown cause. So the zero of these shifts is unsure by about that much, and those from the blank were mostly more negative than the measured ones.", "threshold_shift_of_all_cells_V": {"mean": -0.751, "standard_error": 0.082, "cells": 127, "mean_from_the_stack_with_no_layer": -0.49}, "r2SCAN": {"vacuum_step_hafnia_less_silica_eV": 0.651, "slab_gap_eV": 3.264, "highest_filled_state_shares": {"O": 0.95, "Si": 0.0, "Hf": 0.05, "Li": 0.0, "Y": 0.0}, "lowest_empty_state_shares": {"O": 0.62, "Si": 0.32, "Hf": 0.0, "Li": 0.06, "Y": 0.0}, "threshold_shift_V": -2.506, "largest_force_left_eV_per_angstrom": 0.064, "dopants": {"Li": {"effective_coordination_number": 2.74, "oxygen_bond_angstrom": 1.921, "share_of_its_oxygens_on_Si": 0.56, "share_of_its_oxygens_on_Hf": 0.56}, "Y": {"effective_coordination_number": 5.83, "oxygen_bond_angstrom": 2.247, "share_of_its_oxygens_on_Si": 0.33, "share_of_its_oxygens_on_Hf": 0.75}}, "Si_O_Si_bridges": 40, "oxygens_on_one_Si": 15, "O_O_bonds": 0}, "structure_from_the_learned_potentials": {"cell_angstrom": [10.5, 10.5, 28.0], "elements": "O O O O O O O O O O Si O O Si O Si O Si Si Si O O Si O Si Si O O O O O O O O O Si Si Si Si O O O O Si Si Si Si O O O O O O Si O Si Si Si O Si Si O O O Si O O O O O O O Hf O O Hf O O O Hf Hf O Hf O Hf Hf Hf Hf O Hf O O Hf O O O Hf Hf Hf O O O O O O O O O O O O Hf Hf O Hf Hf O O O Hf O O Hf O O O O O Hf O O O O O O Hf O O Hf O O O O Hf O O Li O Li Li O Li O O Y Y Li Li", "tags": "00000010100110011001011100111000000101111111001101010010101110101011111111121122221111221121212211222221111222121122121111112121212212212211222211111111111111", "positions_angstrom": [[5.554, 1.892, 6.27], [6.562, 4.452, 5.762], [10.26, 9.547, 7.707], [0.335, 1.472, 8.826], [4.855, 10.169, 7.634], [3.696, 0.195, 5.294], [0.179, 3.943, 12.891], [0.95, 10.071, 5.381], [1.584, 4.639, 15.182], [6.982, 8.707, 7.735], [5.445, 3.518, 6.564], [6.734, 7.16, 12.241], [4.499, 0.574, 11.564], [2.313, 3.588, 6.198], [0.058, 5.784, 7.973], [4.225, 8.194, 10.137], [3.67, 7.581, 14.495], [0.138, 5.9, 6.358], [1.889, 1.726, 8.43], [2.772, 8.765, 15.126], [4.656, 7.613, 8.54], [9.551, 6.615, 10.3], [10.356, 7.352, 15.264], [7.932, 3.419, 9.595], [2.177, 0.62, 5.754], [10.296, 10.442, 9.036], [7.493, 3.899, 13.581], [2.484, 9.982, 14.089], [9.3, 1.606, 11.497], [8.821, 9.131, 5.677], [3.919, 3.954, 6.106], [5.776, 3.847, 8.154], [0.394, 7.495, 6.009], [2.238, 0.575, 7.362], [6.264, 9.827, 5.494], [5.81, 1.137, 12.292], [7.304, 8.705, 6.122], [3.069, 0.391, 10.944], [0.106, 5.769, 9.576], [0.009, 6.342, 14.016], [8.656, 0.599, 9.27], [6.432, 5.735, 10.073], [3.017, 9.272, 10.454], [5.763, 6.174, 11.48], [7.601, 5.665, 6.204], [6.919, 4.729, 8.958], [9.701, 10.443, 11.798], [6.343, 0.084, 13.355], [7.612, 5.646, 7.827], [4.282, 6.904, 11.106], [9.173, 5.46, 5.758], [0.018, 0.018, 13.205], [2.057, 3.175, 7.745], [10.387, 9.056, 6.165], [0.166, 9.917, 10.51], [5.102, 0.3, 6.15], [5.882, 3.932, 13.458], [5.566, 8.991, 8.5], [2.437, 5.511, 13.136], [1.5, 0.647, 13.57], [8.141, 1.853, 10.23], [7.103, 7.134, 5.667], [5.346, 4.808, 12.183], [1.957, 2.213, 5.332], [0.99, 5.069, 13.706], [1.336, 4.87, 5.848], [5.593, 9.152, 10.113], [9.047, 8.268, 14.989], [9.726, 3.72, 15.633], [1.234, 4.914, 10.25], [2.827, 1.426, 9.704], [6.775, 1.561, 11.038], [4.809, 2.927, 17.415], [1.395, 1.65, 19.15], [6.866, 8.994, 18.289], [1.336, 7.154, 21.174], [6.23, 1.376, 16.925], [3.354, 4.218, 16.765], [8.335, 5.789, 22.65], [10.086, 4.489, 22.278], [4.838, 1.905, 21.177], [4.838, 5.786, 22.646], [10.115, 5.664, 18.558], [6.517, 8.86, 15.792], [1.376, 2.996, 16.496], [8.124, 8.097, 17.03], [6.584, 9.738, 22.276], [6.588, 4.493, 22.277], [9.298, 9.686, 17.317], [6.399, 0.344, 18.646], [6.584, 8.266, 20.884], [10.406, 1.673, 17.056], [1.335, 1.904, 21.178], [1.389, 6.779, 19.026], [1.334, 8.594, 22.699], [8.334, 0.536, 22.653], [5.044, 8.182, 17.346], [10.268, 0.403, 18.594], [10.084, 9.74, 22.277], [3.087, 3.015, 20.892], [10.086, 3.016, 20.89], [8.333, 8.595, 22.696], [4.839, 3.346, 22.703], [1.138, 4.382, 18.031], [3.439, 6.718, 16.907], [4.797, 6.93, 19.029], [4.788, 4.373, 18.873], [4.832, 0.536, 22.649], [10.086, 8.265, 20.887], [3.086, 8.267, 20.887], [3.441, 9.332, 16.484], [8.335, 7.154, 21.171], [3.095, 5.529, 18.511], [9.934, 6.737, 16.738], [4.835, 7.154, 21.172], [3.087, 4.489, 22.279], [4.607, 9.712, 18.654], [1.336, 5.785, 22.647], [3.001, 1.74, 16.976], [6.67, 5.38, 18.534], [8.418, 6.943, 18.942], [5.357, 2.434, 13.164], [3.45, 5.617, 15.104], [6.494, 3.945, 17.076], [8.337, 3.346, 22.703], [8.279, 1.366, 18.96], [10.083, 5.737, 20.691], [8.398, 1.422, 14.993], [8.336, 1.903, 21.178], [4.783, 1.71, 19.066], [1.335, 3.343, 22.706], [3.078, 0.488, 20.692], [8.559, 4.386, 18.516], [3.086, 5.738, 20.692], [10.081, 0.487, 20.693], [2.936, 0.366, 18.488], [4.835, 8.594, 22.7], [6.583, 0.488, 20.692], [9.174, 2.912, 13.99], [1.361, 9.682, 18.413], [1.333, 0.535, 22.651], [6.587, 5.738, 20.689], [6.588, 3.016, 20.889], [3.084, 9.741, 22.277], [5.065, 4.571, 14.692], [2.019, 0.989, 12.042], [8.315, 7.72, 11.027], [1.208, 1.854, 14.575], [1.594, 8.075, 17.606], [2.738, 5.558, 11.349], [6.53, 6.66, 17.031], [6.618, 0.58, 15.238], [1.254, 8.161, 15.534], [8.539, 9.389, 11.97], [7.249, 8.693, 13.693], [8.284, 2.663, 17.034], [0.745, 3.305, 11.253], [9.695, 0.208, 15.687]]}, "structure_after_r2SCAN": {"cell_angstrom": [10.5, 10.5, 28.0], "elements": "O O O O O O O O O O Si O O Si O Si O Si Si Si O O Si O Si Si O O O O O O O O O Si Si Si Si O O O O Si Si Si Si O O O O O O Si O Si Si Si O Si Si O O O Si O O O O O O O Hf O O Hf O O O Hf Hf O Hf O Hf Hf Hf Hf O Hf O O Hf O O O Hf Hf Hf O O O O O O O O O O O O Hf Hf O Hf Hf O O O Hf O O Hf O O O O O Hf O O O O O O Hf O O Hf O O O O Hf O O Li O Li Li O Li O O Y Y Li Li", "tags": "00000010100110011001011100111000000101111111001101010010101110101011111111121122221111221121212211222221111222121122121111112121212212212211222211111111111111", "positions_angstrom": [[5.554, 1.892, 6.27], [6.562, 4.452, 5.762], [10.26, 9.547, 7.707], [0.335, 1.472, 8.826], [4.855, 10.169, 7.634], [3.696, 0.195, 5.294], [0.149, 3.792, 12.822], [0.95, 10.071, 5.381], [1.533, 4.472, 15.126], [6.982, 8.707, 7.735], [5.445, 3.518, 6.564], [6.651, 7.027, 12.256], [4.441, 0.52, 11.552], [2.313, 3.588, 6.198], [0.058, 5.784, 7.973], [4.212, 8.172, 10.12], [3.582, 7.438, 14.388], [0.138, 5.9, 6.358], [1.889, 1.726, 8.43], [2.711, 8.632, 15.031], [4.656, 7.613, 8.54], [9.451, 6.43, 10.3], [10.317, 7.206, 15.17], [7.909, 3.402, 9.605], [2.177, 0.62, 5.754], [10.296, 10.442, 9.036], [7.465, 3.815, 13.388], [2.455, 9.862, 13.99], [9.223, 1.498, 11.506], [8.821, 9.131, 5.677], [3.919, 3.954, 6.106], [5.776, 3.847, 8.154], [0.394, 7.495, 6.009], [2.238, 0.575, 7.362], [6.264, 9.827, 5.494], [5.769, 1.067, 12.26], [7.304, 8.705, 6.122], [3.026, 0.345, 10.916], [0.056, 5.659, 9.573], [0.013, 6.209, 13.916], [8.651, 0.606, 9.23], [6.404, 5.776, 10.015], [2.988, 9.237, 10.391], [5.692, 6.089, 11.434], [7.601, 5.665, 6.204], [6.919, 4.729, 8.958], [9.625, 10.332, 11.771], [6.307, -0.018, 13.279], [7.612, 5.646, 7.827], [4.235, 6.864, 11.066], [9.173, 5.46, 5.758], [-0.028, -0.139, 13.155], [2.057, 3.175, 7.745], [10.387, 9.056, 6.165], [0.124, 9.86, 10.485], [5.102, 0.3, 6.15], [5.857, 3.864, 13.335], [5.566, 8.991, 8.5], [2.412, 5.315, 13.064], [1.443, 0.516, 13.507], [8.099, 1.814, 10.229], [7.103, 7.134, 5.667], [5.288, 4.657, 12.003], [1.957, 2.213, 5.332], [0.96, 4.904, 13.651], [1.336, 4.87, 5.848], [5.583, 9.133, 10.115], [8.982, 8.078, 14.895], [9.609, 3.619, 15.538], [1.205, 4.804, 10.206], [2.827, 1.416, 9.693], [6.707, 1.512, 10.984], [4.785, 2.728, 17.333], [1.374, 1.439, 19.023], [6.826, 8.78, 18.204], [1.312, 6.914, 21.064], [6.219, 1.2, 16.835], [3.369, 4.052, 16.636], [8.311, 5.549, 22.54], [10.062, 4.249, 22.169], [4.814, 1.665, 21.067], [4.814, 5.546, 22.536], [10.087, 5.457, 18.458], [6.449, 8.708, 15.718], [1.366, 2.794, 16.432], [8.091, 7.899, 16.955], [6.56, 9.498, 22.166], [6.564, 4.253, 22.167], [9.24, 9.516, 17.209], [6.383, 0.139, 18.546], [6.56, 8.025, 20.774], [10.365, 1.498, 16.938], [1.311, 1.663, 21.069], [1.364, 6.56, 18.924], [1.31, 8.354, 22.59], [8.309, 0.296, 22.544], [5.007, 8.004, 17.249], [10.241, 0.213, 18.485], [10.059, 9.5, 22.167], [3.062, 2.775, 20.783], [10.062, 2.775, 20.781], [8.308, 8.355, 22.586], [4.815, 3.106, 22.594], [1.12, 4.176, 17.937], [3.357, 6.569, 16.817], [4.782, 6.697, 18.906], [4.753, 4.15, 18.787], [4.808, 0.296, 22.539], [10.062, 8.025, 20.777], [3.061, 8.026, 20.777], [3.4, 9.181, 16.382], [8.311, 6.913, 21.062], [3.072, 5.334, 18.415], [9.947, 6.573, 16.641], [4.81, 6.914, 21.063], [3.063, 4.249, 22.169], [4.581, 9.501, 18.559], [1.312, 5.545, 22.538], [2.977, 1.562, 16.875], [6.624, 5.188, 18.422], [8.399, 6.741, 18.818], [5.313, 2.352, 13.146], [3.407, 5.471, 15.026], [6.448, 3.773, 16.957], [8.312, 3.106, 22.594], [8.257, 1.165, 18.858], [10.059, 5.497, 20.582], [8.356, 1.289, 14.868], [8.312, 1.663, 21.069], [4.761, 1.481, 18.957], [1.311, 3.103, 22.597], [3.054, 0.248, 20.583], [8.522, 4.196, 18.414], [3.062, 5.498, 20.583], [10.057, 0.247, 20.584], [2.906, 0.142, 18.375], [4.811, 8.354, 22.59], [6.559, 0.248, 20.583], [9.113, 2.807, 13.902], [1.322, 9.475, 18.284], [1.308, 0.295, 22.541], [6.563, 5.498, 20.58], [6.564, 2.776, 20.78], [3.06, 9.501, 22.168], [5.097, 4.602, 14.539], [1.937, 0.915, 11.98], [8.254, 7.555, 11.059], [1.152, 1.729, 14.494], [1.532, 7.843, 17.496], [2.714, 5.469, 11.297], [6.498, 6.478, 16.92], [6.58, 0.467, 15.158], [1.184, 8.07, 15.42], [8.476, 9.263, 11.893], [7.179, 8.576, 13.669], [8.243, 2.493, 16.951], [0.805, 3.188, 11.234], [9.628, 0.071, 15.608]]}, "run_times": ["melt and quench of 2 cells with the learned potential PET-MAD, 64 runs (158 atoms): 1,985 to 5,179 s each on 4 vCPUs (AMD EPYC, Intel Xeon).", "r²SCAN relaxation, 127 runs (158 atoms): 90 to 595 s each on 16 vCPUs (AMD EPYC, Intel Xeon).", "HSE06 single point, 4 runs (158 atoms): 403 to 1,016 s each on 16 vCPUs (AMD EPYC, Intel Xeon)."]}